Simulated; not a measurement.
{"formula": "ZrCl2", "space_group": "R3m", "property": "electric field gradients and quadrupole couplings", "method": {"name": "r²SCAN+rVV10", "program": "dft", "known_error": "In our tests on 74 crystals, 83 quadrupole couplings of various elements lay typically 10% from the measured ones, and within 25% four times in five, though small ones can be far off."}, "notes": ["The gradients are for atoms at rest. Vzz is the tensor's principal value of largest size. A coupling is the size of eQVzz/h, for the isotope's tabulated quadrupole moment Q (Stone, IAEA, INDC(NDS)-0833, 2021). A site's number counts its element's sites in the structure's order."], "caution": "The crystal's structure or ground state is in some doubt; see the notes after the results.", "structure": {"cell": {"a": 3.389, "c": 19.378}, "sites": [["Zr", "3a", 0, 0, 0], ["Cl", "3a", 0, 0, 0.245], ["Cl", "3a", 0, 0, 0.4217]], "relaxed_in": "r²SCAN+rVV10", "starting_structure": "a measured one from the Crystallography Open Database"}, "values": {"sites": {"Zr": {"Vzz_1e21_V_per_m2": 2.41, "asymmetry": 0.0, "isotope": "91Zr", "quadrupole_coupling_size_MHz": 10.3, "highest_NQR_line_MHz": 3.08}, "Cl1": {"Vzz_1e21_V_per_m2": 0.54, "asymmetry": 0.0, "Vzz_axis": "along c", "isotope": "35Cl", "quadrupole_coupling_size_MHz": 1.06, "highest_NQR_line_MHz": 0.531}, "Cl2": {"Vzz_1e21_V_per_m2": 0.61, "asymmetry": 0.0, "Vzz_axis": "along c", "isotope": "35Cl", "quadrupole_coupling_size_MHz": 1.2, "highest_NQR_line_MHz": 0.601}}}, "ground_state": {"method": "r²SCAN+rVV10", "program": "dft", "energy_above_hull_meV_per_atom": 0, "magnetic_order": "none"}, "notes_on_the_results": {"notes": ["By Löwdin's projections, Cl1's p orbital along the axis of Vzz holds 1.78 electrons, and the two across it 1.77 each on average; Cl2's p orbital along the axis of Vzz holds 1.78 electrons, and the two across it 1.77 each on average. These counts move charge from anions to cations, so they compare only between sites with like neighbours, and to about 0.03 electron. In our tests an imbalance of under 0.2 electron followed the gradient poorly.", "The remaining notes are on the crystal's structure and ground state.", "Learned potentials relaxed some other structures of this formula and put them higher, and DFT didn't calculate them, so one may still be lower.", "At its size, the gap in r²SCAN+rVV10 is typically 20 to 40% too narrow, by our tests, and can be under half the real one."]}, "run_times": {"this_property": ["r²SCAN+rVV10 single point with electric field gradients (3 atoms, 722 k-points): 6 s on 4 vCPUs (AMD EPYC).", "r²SCAN+rVV10 single point (3 atoms, 722 k-points): 6 s on 4 vCPUs (AMD EPYC).", "Together these used 48 vCPU-seconds."]}}